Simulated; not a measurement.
{"formula": "RbZr2(PO4)3", "space_group": "R-3c", "property": "point defect", "of": {"defect": "Sc on Zr's site"}, "method": {"name": "HSE06 supercell at one k-point, with the atoms held where r²SCAN left them after a search in PBEsol, and corrected for its size", "program": "VASP 6.6.1, with our DFT code for the band gap and the permittivities, and pydefect 0.10.1 for the correction", "known_error": "Only two deep acceptors' levels were checked, which were 0.06 and 0.13 eV deeper than measured; it binds localised holes less deeply than our study in r²SCAN, by up to 2 eV in the widest gaps."}, "notes": ["Charges from +1 to −1 were calculated, in a supercell of 108 atoms whose images lie 9.6 Å apart. There, at one mean-value k-point, away from Γ, VASP relaxed nine defect structures with PBEsol, and then, with r²SCAN, the best at each charge that the defect held. A relaxation stops, often at its first step in the second functional, once it is predicted to gain under 4 meV more in the first or 8 meV in the second, and that gain is counted. One that runs out of steps may have up to 50 meV left. The size correction (after Kumagai and Oba) uses a static permittivity of 9.5 to 9.7 by axis.", "Where Sc has a partly filled d or f shell, its levels are less sure, since its structures and spins come from semilocal functionals, and a hybrid too can misplace such a shell.", "Only the nearest neighbours are listed, so longer bonds may be left out.", "The remaining notes are on the crystal's structure and ground state.", "The gap in r²SCAN is typically 20 to 30% too narrow, by our tests."], "caution": "Some of these results are doubtful; see the notes after them.", "structure": {"cell": {"a": 8.707, "c": 24.529}, "sites": [["Rb", "6b", 0, 0, 0], ["Zr", "12c", 0, 0, 0.1511], ["P", "18e", 0.2848, 0, 0.25], ["O", "36f", 0.0262, 0.2017, 0.9004], ["O", "36f", 0.0548, 0.2143, 0.2009]], "relaxed_in": "r²SCAN", "starting_structure": "a calculated one from the Materials Cloud three-dimensional crystals database, as copied in the data set Massive Atomic Diversity"}, "values": {"host_band_gap_eV": 6.33, "stable_charges": [0, -1], "further_charges_may_be_stable": true, "transition_levels": [{"charges": "0/-1", "above_valence_band_eV": 0.64, "below_conduction_band_eV": 5.68}]}, "ground_state": {"method": "r²SCAN", "program": "our DFT code", "energy_above_hull_meV_per_atom": 0, "magnetic_order": "none"}, "notes_on_the_results": {"notes": ["VASP then ran HSE06 on three of the defect's structures and on the perfect cell, with the atoms held. Those are the states that were stable in r²SCAN or might become so, with any other spin that lay lowest in PBEsol but that neither of the two could hold, and the hybrid hasn't tested any other charge. The valence-band top is the perfect cell's highest level, moved by r²SCAN's step from its k-point to the true top, and the gap of 6.3 eV is HSE06's by our DFT code.", "As the Fermi level rises through the gap, the defect's charge goes from 0 to −1. (0/−1) lies 0.64 eV above the valence-band top and 5.68 eV below the conduction-band bottom. No positive state was found to be stable in the gap (but no starting structure put a second hole into the first one's distortion).", "Counting from the valence-band top, the study from r²SCAN's energies, in the same gap, has (0/−1) at 1.53 eV. That study's energy at a charge of 0 isn't plain r²SCAN's, whose self-interaction tends to spread a carrier. The trapped hole's energy is taken from its orbital, as calculated in the same structure without that carrier.", "At a charge of −1, it has 6 O at 2.09 Å, where Zr had 6 O at 2.08 Å. At a charge of 0, with one unpaired electron and 65% of the atoms' spin on one O, it has 6 O at 2.00 to 2.36 Å, where Zr had 6 O at 2.08 Å.", "With self-interaction taken out, the study in r²SCAN traps a hole 1.53 eV from the valence-band top, at a charge of 0. Methods can differ by half an eV or more on such a carrier, even on one structure.", "HSE06 often makes so wide a gap too narrow, by a few tenths of an eV or, in the widest, by over 2 eV, so levels may lie further from one edge or both than is given, and one just inside the true gap may be missed."]}, "run_times": {"this_property": ["Our DFT code, r²SCAN single point (36 atoms, 25 k-points): 17 s on 4 vCPUs (Intel Xeon).", "Our DFT code, HSE06 single point with band energies (36 atoms, 16 k-points, bands at 2 k-points): 89 s on 16 vCPUs (AMD EPYC).", "Our DFT code, r²SCAN single point with band energies (36 atoms, 50 k-points, bands at 4 k-points): 13 s on 16 vCPUs (Intel Xeon).", "Our DFT code, r²SCAN DFPT Γ-point phonons, permittivity and Born charges with their ground state (36 atoms, 25 k-points, further k-points of its own for the field's response): 81 s on 16 vCPUs (AMD EPYC).", "pydefect, finite-size charge corrections, 18 runs: 2 to 5 s each on 4 vCPUs, summing to 52 s.", "Its runs, timed or not, include those on the perfect crystal, and the semilocal search for the defect's structures."]}}